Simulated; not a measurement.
{"formula": "SrMg8Al4", "space_group": "I4/mmm", "property": "electric field gradients and quadrupole couplings", "method": {"name": "r²SCAN", "program": "dft", "known_error": "In our tests on 74 crystals, 83 quadrupole couplings of various elements lay typically 10% from the measured ones, and within 25% four times in five, though small ones can be far off."}, "notes": ["The gradients are for atoms at rest. Vzz is the tensor's principal value of largest size. A coupling is the size of eQVzz/h, for the isotope's tabulated quadrupole moment Q (Stone, IAEA, INDC(NDS)-0833, 2021). A site's number counts its element's sites in the structure's order."], "caution": "Some of these results are doubtful; see the notes after them.", "structure": {"cell": {"a": 10.004, "c": 5.697}, "sites": [["Sr", "2a", 0, 0, 0], ["Mg", "8i", 0.3525, 0, 0], ["Mg", "8j", 0.2818, 0.5, 0], ["Al", "8f", 0.25, 0.25, 0.25]], "relaxed_in": "r²SCAN", "starting_structure": "a calculated one from the Alexandria database"}, "values": {"sites": {"Sr": {"Vzz_1e21_V_per_m2": -1.59, "asymmetry": 0.0, "isotope": "87Sr", "quadrupole_coupling_size_MHz": 11.7, "highest_NQR_line_MHz": 1.95}, "Mg1": {"Vzz_1e21_V_per_m2": 0.34, "asymmetry": 0.08, "isotope": "25Mg", "quadrupole_coupling_size_MHz": 1.64, "highest_NQR_line_MHz": 0.49}, "Mg2": {"Vzz_1e21_V_per_m2": 0.67, "asymmetry": 0.5, "isotope": "25Mg", "quadrupole_coupling_size_MHz": 3.22, "highest_NQR_line_MHz": 0.925}, "Al": {"Vzz_1e21_V_per_m2": -0.57, "asymmetry": 0.83, "Vzz_axis": "at 69° to its shortest bond (to Al)", "isotope": "27Al", "quadrupole_coupling_size_MHz": 2.02, "highest_NQR_line_MHz": 0.55}}}, "ground_state": {"method": "r²SCAN", "program": "dft", "energy_above_hull_meV_per_atom": 17, "magnetic_order": "none"}, "notes_on_the_results": {"notes": ["At Al, a coarser mesh of k-points changes the gradient by 8%.", "By Löwdin's projections, Al's p orbital along the axis of Vzz holds 1.11 electrons, and the two across it 1.03 each on average. These counts move charge from anions to cations, so they compare only between sites with like neighbours, and to about 0.03 electron. In our tests an imbalance of under 0.2 electron followed the gradient poorly.", "At Sr, Mg1 and Mg2, a coarser mesh of k-points may change the gradient by up to a quarter, or by 0.04 × 10²¹ V/m² where it is small.", "Where the asymmetry is near 1, Vzz's sign and axis say little."]}, "run_times": {"this_property": ["r²SCAN single point with electric field gradients (13 atoms, 768 k-points): 9 s on 16 vCPUs (AMD EPYC).", "r²SCAN single point with electric field gradients (13 atoms, 320 k-points): 11 s on 4 vCPUs (AMD EPYC).", "r²SCAN single point (13 atoms, 320 k-points): 19 s on 4 vCPUs (AMD EPYC).", "Together these used 4.4 vCPU-minutes."]}}